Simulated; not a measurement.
{"formula": "SiC", "space_group": "P6_3mc", "property": "point defect", "of": {"defect": "Si vacancy", "site": ["Si", "2b", "1/3", "2/3", 0.1249]}, "method": {"name": "HSE06 supercell at one k-point, with the atoms relaxed from where r²SCAN left them after a search in PBEsol, and corrected for its size, with r²SCAN's changes of energy in a larger supercell of 304 atoms", "program": "VASP 6.6.1, with our DFT code for the band gap and the permittivities, and pydefect 0.10.1 for the correction", "known_error": "This sort of defect wasn't checked systematically, but donors' levels deeper than 0.1 eV were 0.3 eV from measured ones on average, and anion vacancies' 0.5 eV; those tests had no larger supercell and no relaxation in the hybrid."}, "notes": ["The remaining notes are on the crystal's structure and ground state.", "The gap in r²SCAN is typically 20 to 30% too narrow, by our tests."], "caution": "Some of these results are doubtful; see the notes after them.", "structure": {"cell": {"a": 3.079, "c": 20.137}, "sites": [["Si", "2a", 0, 0, 0], ["Si", "2b", "1/3", "2/3", 0.1249], ["Si", "2b", "1/3", "2/3", 0.3751], ["Si", "2b", "1/3", "2/3", 0.75], ["C", "2a", 0, 0, 0.0938], ["C", "2b", "1/3", "2/3", 0.2186], ["C", "2b", "1/3", "2/3", 0.4688], ["C", "2b", "1/3", "2/3", 0.844]], "relaxed_in": "r²SCAN", "starting_structure": "a measured one from the Crystallography Open Database"}, "values": {"host_band_gap_eV": 2.66, "stable_charges": null, "transition_levels": [{"charges": "+2/+1", "above_valence_band_eV": 1.47, "below_conduction_band_eV": 1.19}, {"charges": "+1/-1", "above_valence_band_eV": null, "below_conduction_band_eV": null}, {"charges": "-1/-2", "above_valence_band_eV": null, "below_conduction_band_eV": null}], "capture_of_a_carrier": {"charge_before": 1, "captures": "hole", "zero_phonon_line_eV": 1.47, "relaxation_energy_eV": 0.38, "mean_phonon_energy_meV": null, "huang_rhys_factor": null, "classical_barrier_to_nonradiative_capture_eV": null, "emission_peak_if_radiative_eV": 1.09, "emission_width_at_300_K_eV": 0.45}}, "ground_state": {"method": "r²SCAN", "program": "our DFT code", "energy_above_hull_meV_per_atom": 0, "magnetic_order": "none"}, "notes_on_the_results": {"notes": ["Charges from +2 to −4 were calculated, in a supercell of 144 atoms whose images lie 9.2 Å apart. There, at one mean-value k-point, away from Γ, VASP relaxed 130 defect structures with PBEsol, and then, with r²SCAN, the best at each charge that the defect held. A relaxation stops, often at its first step in the second functional, once it is predicted to gain under 4 meV more in the first or 8 meV in the second, and that gain is counted. One that runs out of steps may have up to 50 meV left. The size correction (after Kumagai and Oba) uses a static permittivity of 9.8 to 10.1 by axis. Each of three sites of Si had its own search through the charges. The numbers here are for the site Si2, on which the defect costs least in r²SCAN, to within 0.1 eV, in mid-gap. Of the four sites that Si has, only three were calculated.", "VASP then relaxed the perfect cell and seven of the defect's structures in HSE06, on the same lattice. The perfect cell's atoms hardly moved. The valence-band top is the perfect cell's highest level, moved by r²SCAN's step from its k-point to the true top, and the gap of 2.7 eV is HSE06's by our DFT code.", "With r²SCAN, VASP also relaxed the states that are stable or nearly so in a larger supercell, of 304 atoms whose images lie 13.4 Å apart, and corrected them likewise. That changed their energies by +0.06 eV at +2, +0.01 eV at +1, +0.29 eV at 0, +0.14 eV at −1, +0.31 eV at −2 and +0.25 eV at −3. HSE06 wasn't run in that cell, and its energies at those charges are given the same changes. A still larger cell might move a level by up to as much again, either way.", "As the Fermi level rises through the gap, the defect's charge seems to go from +2 to +1, then −1, then −2. (+2/+1) lies 1.47 eV above the valence-band top and 1.19 eV below the conduction-band bottom. (+1/−1) isn't settled: at a charge of 0, a further electron may well be held like the one before it, but this method can't show by how much. Whatever that state's energy, the charges +1 and −1 cross 2.11 eV above the valence-band top and 0.55 eV below the conduction-band bottom, so the donor level is at least that deep. The charge of −1 may not be stable at all, since the state at a charge of 0 may lie lower. (−1/−2) isn't settled, and came out 2.54 eV above the valence-band top and 0.12 eV below the conduction-band bottom.", "Counting from the valence-band top, the study from r²SCAN's energies, in the same gap, has (+2/+1) at 1.47 eV; (+1/−1) at 1.91 eV; (−1/−2) at 2.59 eV.", "At a charge of −2, with two unpaired electrons and 75% of the atoms' spin on three C, its 4 nearest C (at first 1.89 Å away) move about 0.15 Å outwards. At a charge of −1, with three unpaired electrons and 76% of the atoms' spin on four C, its 4 nearest C (at first 1.89 Å away) move about 0.15 Å outwards. At a charge of +1, with one unpaired electron and 60% of the atoms' spin on one C, one C atom nearby moves 2.4 Å, into the empty site, and then has 3 C at 1.57 Å. At a charge of +2, one C atom nearby moves 2.4 Å, into the empty site, and then has 3 C at 1.54 Å.", "At a charge of −4 the run of a structure that isn't among the stable ones in r²SCAN didn't finish soundly, and is left out.", "The defect's own relaxation in HSE06 gained 0.01 eV at +2, 0.01 eV at +1, 0.01 eV at 0, 0.00 eV at −1, 0.01 eV at −2 and 0.01 eV at −3.", "At a charge of +1 the defect can capture a hole from the valence-band top, which frees 1.47 eV. The atoms then rearrange, by 10.9 amu^½ Å in mass-weighted distance, and give 0.38 eV to phonons, so the emission peaks at 1.09 eV. Of that relaxation, 0.07 eV is the correction for the cell's size, mostly for the ions' polarisation beyond it. The motion and its forces are only those within the cell. An atom moves by 1.5 Å or more, so that distance is too long if a like site lies nearer. By the forces that set off that motion, the phonons' mean energy is 91 meV, and so the Huang–Rhys factor is 4.2. That makes the band 0.44 eV wide at half its height in the cold, and 0.45 eV at 300 K. The two states' parabolas cross 0.78 eV up, which is the classical barrier to capture without light. Any error in HSE06's gap passes into these energies. One pair of parabolas doesn't describe so long a move, so the phonons' energy, the Huang–Rhys factor and the barrier can't be trusted. In our one test, HSE06 put the emission of C in GaN 0.6 eV too low.", "At a charge of −2 or above, the vacancy's holes can bond the anions around it in many ways. So further starting structures brought those anions together, or moved one towards the empty site. The most promising new structures, if any, were also relaxed in r²SCAN, and count where it finds them clearly lower. A still lower one isn't ruled out. That near the conduction-band bottom, and at so high a charge, (−1/−2) may not lie in the gap at all, given the error of the correction for the cell's size.", "The levels on the other sites are only for information, and are from r²SCAN's energies in the first supercell, counted from HSE06's valence-band top. On Si3 it costs 0.09 eV more in mid-gap, and has (+2/+1) at 1.52 eV; (+1/−1) at 1.80 eV; (−1/−2) at 2.48 eV. On Si4 it costs 0.03 eV less in mid-gap, and has (+2/+1) at 1.37 eV; (+1/−1) at 1.91 eV; (−1/−2) at 2.54 eV.", "These further numbers aren't settled. By HSE06's own states, at +2, +1, 0, −1, −2 and −3, (+1/0) lies 0.25 eV inside the conduction band.", "Each charge's spin was chosen at a k-point that splits degenerate levels, and in PBEsol unless another came close there, so a higher one may be the true one. At a charge of +1 and +2 it has in effect become C on Si's site beside a vacancy of C. No barrier to that change was calculated, so a plain vacancy may persist, with other levels. Only the nearest neighbours are listed, so longer bonds may be left out. An element's sites are numbered in the order in which the structure lists them.", "HSE06 often makes so wide a gap too narrow, by a few tenths of an eV or, in the widest, by over 2 eV, so levels may lie further from one edge or both than is given, and one just inside the true gap may be missed.", "The remaining notes are on the crystal's structure and ground state.", "One structure of this formula that might lie lower, SiC (a second form in space group R3m, with 98 atoms in its primitive cell), went uncalculated, so the energy above the hull may be too low."]}, "run_times": {"this_property": ["Our DFT code, r²SCAN single point (16 atoms, 128 k-points): 8 s on 4 vCPUs (AMD EPYC).", "Our DFT code, HSE06 single point (16 atoms, 128 k-points): 29 s on 16 vCPUs (AMD EPYC).", "Our DFT code, r²SCAN single point with band energies (16 atoms, 200 k-points, bands at 4 k-points): 8 s on 4 vCPUs (AMD EPYC).", "Our DFT code, r²SCAN DFPT Γ-point phonons, permittivity and Born charges with their ground state (16 atoms, 128 k-points, further k-points of its own for the field's response): 30 s on 16 vCPUs (AMD EPYC).", "pydefect, finite-size charge corrections, 140 runs: 2 to 6 s each on 4 vCPUs, summing to 7.4 min.", "Its runs, timed or not, include those on the perfect crystal, and the semilocal search for the defect's structures."]}}